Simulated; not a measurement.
{"formula": "La2Pd5Sn", "space_group": "I4mm", "property": "relaxed structure and formation energy", "method": {"name": "r²SCAN", "program": "dft", "known_error": "On alloys and other crystals with few anions or none in our tests, it missed measured formation enthalpies by 0.05 eV per atom and volumes by 1.5% on average. Its competing phases and elements may have used any of our builds. Put on one zero, their energies agreed within 0.13 meV per atom in nine of ten, but about one magnetic run in fifty ended in another state."}, "notes": ["A learned potential took the relaxation's first steps, and DFT finished it. No distortion of lower symmetry was looked for, except any that an order of spins or orbitals brings, so the crystal may be unstable against one.", "The values with spin–orbit coupling rest on a further run, with no atom moved. All the others leave it out.", "The hull is built from a list of measured and predicted phases of these elements, in the same method. Most of those were relaxed by a learned potential and then loosely by DFT, which in a few left the potential's cell as it was.", "In our tests the cohesive energies of 22 transition metals missed by 0.4 eV per atom on average, and a compound carries its elements' errors in proportion.", "The states at the Fermi level are averaged over about 0.1 eV.", "A label such as Pd1 counts that element's sites, in the structure's order.", "The formation energy is relative to double hcp La, fcc Pd (ferromagnetic in r²SCAN, unlike the real metal; the moments lower that metal by about 10 meV per Pd atom) and grey Sn.", "Our list of phases has no other structure of this formula, so none was compared.", "r²SCAN puts grey tin, the reference for Sn, about 0.1 eV per atom too far below white tin, the metal (against the real difference in Mehl et al., arXiv:2010.07168). So a metal's formation energy can be about 0.1 eV too high for each Sn atom, as our fit to measured intermetallics also finds, with a wide scatter. That changes its energy above the hull only where elemental Sn is a competing phase."], "values": {"formation_energy_eV_per_atom": -0.786, "energy_above_hull_meV_per_atom": 89, "cohesive_energy_eV_per_atom": 4.74, "band_gap_eV": 0.0, "states_at_fermi_level_per_eV_per_atom": 0.12, "unenhanced_sommerfeld_coefficient_mJ_per_K2_per_mol_of_atoms": 0.28, "density_g_per_cm3": 9.14, "volume_Å3_per_atom": 21.09, "magnetic_order": "none", "formation_energy_with_spin_orbit_eV_per_atom": -0.782, "band_gap_with_spin_orbit_eV": 0.0, "states_at_fermi_level_with_spin_orbit_per_eV_per_atom": 0.12, "dimensions_of_bonding": 3, "is_polar": true, "nearest_neighbours_Å": {"Pd–Sn": 2.65, "La–Pd": 3.02}, "neighbours": {"La": "10 Pd (4 at 3.02, 4 at 3.16 and 2 at 3.17 Å) and 2 Sn at 3.52 Å [2 more Sn at 4.14 Å]", "Pd1": "1 Sn at 2.75 Å, 8 Pd (4 at 2.86 and 4 at 3.31 Å) and 4 La at 3.17 Å", "Pd2": "1 Sn at 2.65 Å, 4 Pd (2 at 2.71, 1 at 2.86 and 1 at 3.31 Å) and 4 La (2 at 3.02 and 2 at 3.16 Å)", "Sn": "5 Pd (4 at 2.65 and 1 at 2.75 Å) and 4 La at 3.52 Å [4 more La at 4.14 Å]"}, "lowest_mixture_of_other_formulas": [{"formula": "La4Pd12Sn", "space_group": "Im-3m", "share_of_atoms": 0.708, "formation_energy_eV_per_atom": -0.85, "structure_is_from": "Alexandria"}, {"formula": "LaPd2Sn", "space_group": "Pnma", "share_of_atoms": 0.167, "formation_energy_eV_per_atom": -0.9, "structure_is_from": "Alexandria"}, {"formula": "LaPdSn", "space_group": "P-62m", "share_of_atoms": 0.125, "formation_energy_eV_per_atom": -0.985, "structure_is_from": "the Materials Project"}], "energy_above_that_mixture_meV_per_atom": 89}, "structure": {"cell": {"a": 6.331, "c": 8.419}, "sites": [["La", "4b", 0, 0.5, 0], ["Pd", "2a", 0, 0, 0.0096], ["Pd", "8c", 0.2138, 0.2138, 0.2616], ["Sn", "2a", 0, 0, 0.6833]], "relaxed_in": "r²SCAN", "before_relaxation": {"source": "a calculated one from the Alexandria database", "space_group": "I4mm", "cell": {"a": 6.38, "c": 8.357}, "sites": [["La", "4b", 0, 0.5, 0], ["Pd", "2a", 0, 0, 0.002], ["Pd", "8c", 0.2155, 0.2155, 0.2613], ["Sn", "2a", 0, 0, 0.668]]}}, "notes_on_the_results": {"notes": ["No lower state came from starting with parallel spins.", "It has no gap, as the valence and conduction bands overlap, by at least 0.60 eV.", "With spin–orbit coupling it has no gap, as the valence and conduction bands overlap by at least 0.58 eV. Without it there is none, as they overlap by at least 0.60 eV. The two overlaps come from different k-points, so a change in them needn't all be the coupling's."]}, "run_times": {"relaxation_and_ground_state": ["The learned potential PET-MAD, first guess at the structure, which DFT may not use (8 atoms): 13 s on 4 vCPUs (AMD EPYC).", "r²SCAN single point, 5 runs (8 atoms): from 11 s (192 k-points, light settings) to 18 s (8×8×8 k-mesh) on 4 vCPUs (AMD EPYC), summing to 70 s.", "r²SCAN relaxation (8 atoms, 6×6×6 k-mesh, 5 steps): 23 s on 4 vCPUs (AMD EPYC).", "r²SCAN single point with band energies, 2 runs (8 atoms, 7×7×7 k-mesh): 9 s (bands at 145 k-points) and 20 s (bands at 426 k-points) on 16 vCPUs (AMD EPYC).", "r²SCAN single point with band energies, 2 runs (8 atoms, 7×7×7 k-mesh): 14 s (bands at 6 k-points) and 18 s (bands at 17 k-points) on 4 vCPUs (AMD EPYC).", "r²SCAN single point with density of states (8 atoms, 5×5×5 k-mesh, 10×10×10 k-mesh for the density of states): 20 s on 4 vCPUs (AMD EPYC).", "r²SCAN+SOC single point with density of states (8 atoms, 5×5×5 k-mesh, 10×10×10 k-mesh for the density of states): 25 s on 16 vCPUs (AMD EPYC).", "r²SCAN+SOC single point with band energies (8 atoms, 5×5×5 k-mesh, bands at 10 k-points): 15 s on 16 vCPUs (AMD EPYC).", "Together these used 29 vCPU-minutes."]}}